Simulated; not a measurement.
{"formula": "Zr2Mn3Si4", "space_group": "P2_1/c", "property": "magnetic moments under pressure", "method": {"name": "r²SCAN, from cells of slightly less and more volume with the shape and atoms relaxed, at 0 K", "program": "dft", "known_error": "In our tests of r²SCAN on three strongly magnetic metals, the net moment's fall with pressure was within 12% of the measured one in two of them, but three times too small in YFe₂, and in 29 crystals whose d ln m/d ln V was 1 or more, another meta-GGA found no magnetic order in half, and typically differed by a factor of two in the rest."}, "notes": ["r²SCAN can give V, Cr or Mn moments that are too large, or that the real metal lacks, and may then make it far too soft. In one test, on ten metals in which a third or more of the atoms were of those elements and had at least 1 μB, three bulk moduli were 24 to 43% below the measured ones, and the rest within 18%.", "The remaining notes are on the crystal's structure and ground state.", "r²SCAN can give a metal moments that are too large, or that the real one lacks, and can choose the wrong order.", "r²SCAN's large moments on Mn made several metals' volumes over 5% too large in our tests."], "structure": {"cell": {"a": 6.556, "b": 6.627, "c": 6.517, "beta": 109.74}, "sites": [["Zr", "4e", 0.3086, 0.1722, 0.4384], ["Mn", "2a", 0, 0, 0], ["Mn", "4e", 0.2563, 0.6647, 0.254], ["Si", "4e", 0.0048, 0.6291, 0.8698], ["Si", "4e", 0.4142, 0.5464, 0.6388]], "relaxed_in": "r²SCAN", "starting_structure": "a calculated one from the Alexandria database"}, "values": {"log_moment_slope_with_log_volume": 1.44, "hydrostatic_bulk_modulus_GPa": 119}, "ground_state": {"method": "r²SCAN", "program": "dft", "energy_above_hull_meV_per_atom": 17, "magnetic_order": "antiferromagnetic"}, "notes_on_the_results": {"notes": ["With 2% less and more volume (steps of 0.02 in ln V), and the shape and atoms relaxed, in the same magnetic order, the pressure changes by +2.50 and −2.24 GPa, which is a bulk modulus of 119 GPa. Each 1% of volume changes a by 0.38%, b by 0.36% and c by 0.25%, and the angles too.", "The integral of the spin density's size, which is 1.16 μB per atom, changes by −2.90% when squeezed and by +2.87% when stretched, so d ln m/d ln V is 1.44."]}, "run_times": {"this_property": ["r²SCAN relaxation in a fixed cell, 7 runs (36 atoms, 180 k-points, spin-polarised): from 55 s (2 steps) to 4.6 min (3 steps) on 16 vCPUs (Intel Xeon), summing to 18 min."]}}